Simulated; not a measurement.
{"material": "amorphous Y₂O₃ on 4H-SiC", "family": "amorphous insulators on GaN and silicon carbide", "design": {"channel": "4H-SiC", "host": "Y", "guest": null, "share": 0.3, "nitrogen": 0}, "what": "one cell of amorphous Y₂O₃", "formula": "Y40O60", "method": "Quenched from the melt with the learned potential PET-MAD, which also gave the vibrations, and relaxed with its cell in r²SCAN (our DFT code). The gap with vibrations is from one snapshot, so its difference from the gap at rest is noisy. A gap is at Γ. It passes over one filled level for every 20 anions, and up to as many empty ones that are spread over fewer than ten atoms. The optical permittivity is from r²SCAN in VASP.", "check_against_measurements": {"summary": "Barriers for holes were compared with 18 photoemission values from three groups, mostly of simple oxides on GaN. A change of insulator within one group's values was 0.63 eV off, against 1.03 eV for predicting no change, but among the metal oxides alone it was hardly better than predicting no change. Barriers for electrons failed the same check (1.6 eV off, no better than no change), and oxynitrides, the interface's own dipole and the other properties are unchecked.", "properties": {"barrier for holes": {"bar": "missed, with an error in a change of 0.63 eV, where 0.5 was allowed and predicting no change gives 1.03", "least_change_taken_as_resolved": "0.65 eV"}}, "failed": {"barrier for electrons": "an error in a change of 1.63 eV, against a bar of 0.50 and 1.60 for predicting no change"}}, "caveats": ["The hybrid's gaps of these glasses can miss those of real films by about 2 eV either way. Silica's is 9.9 eV against a measured 8.9 (Afanas'ev and Stesmans, 2000), and MgO's barriers on GaN are 2.3 eV for holes and 0.1 for electrons, against a measured 1.2 and 2.8 (Supardan and colleagues, 2019)."], "caution": "Some of these results are doubtful; see the notes after them.", "quench_ps": 13.8, "partly_crystallised": true, "density_g_cm3": 5.025, "optical_permittivity_zz": 3.829, "gap_ev": {"r2scan": 4.021, "hse06": 4.997, "dielectric_dependent_pbe0": 5.829, "dielectric_dependent_pbe0_with_vibrations": 5.675}, "cations": {"Y": {"anions_around": 6.2, "median_bond_angstrom": 2.285}}, "largest_force_left_ev_angstrom": 0.019, "structure_from_learned_potential": {"lattice_angstrom": [[11.4, 0.0, 0.0], [0.0, 11.4, 0.0], [0.0, 0.0, 11.4]], "sites_fractional": [["Y", 0.4344, 0.4966, 0.502], ["Y", 0.6252, 0.4996, 0.728], ["O", 0.8252, 0.0926, 0.7996], ["Y", 0.9592, 0.1629, 0.9328], ["Y", 0.9768, 0.1239, 0.4423], ["O", 0.2145, 0.293, 0.2064], ["Y", 0.5287, 0.9831, 0.2055], ["Y", 0.6801, 0.0082, 0.8869], ["O", 0.3311, 0.0546, 0.7714], ["O", 0.1167, 0.2601, 0.4298], ["Y", 0.322, 0.7534, 0.1992], ["O", 0.4349, 0.8393, 0.0596], ["Y", 0.0624, 0.4364, 0.8595], ["Y", 0.1568, 0.6295, 0.4129], ["O", 0.1864, 0.7373, 0.0511], ["O", 0.1273, 0.2684, 0.9277], ["O", 0.6447, 0.4231, 0.1354], ["Y", 0.3278, 0.4557, 0.2193], ["O", 0.2629, 0.2925, 0.6963], ["O", 0.2234, 0.5559, 0.8382], ["Y", 0.8785, 0.5586, 0.5685], ["Y", 0.399, 0.9841, 0.938], ["Y", 0.6644, 0.0111, 0.4735], ["O", 0.5465, 0.1512, 0.852], ["O", 0.0149, 0.4804, 0.4394], ["O", 0.4788, 0.3882, 0.6719], ["O", 0.907, 0.9806, 0.3122], ["O", 0.0158, 0.2369, 0.6449], ["Y", 0.2523, 0.2005, 0.0504], ["O", 0.1522, 0.5354, 0.2389], ["Y", 0.3379, 0.6864, 0.9332], ["O", 0.0117, 0.7095, 0.523], ["Y", 0.5671, 0.2654, 0.0108], ["O", 0.5687, 0.1681, 0.5417], ["Y", 0.8679, 0.7026, 0.8763], ["Y", 0.7374, 0.5388, 0.2832], ["Y", 0.115, 0.8741, 0.9225], ["Y", 0.8358, 0.2522, 0.6915], ["O", 0.7719, 0.6288, 0.7241], ["Y", 0.0602, 0.9571, 0.1854], ["O", 0.6655, 0.8783, 0.3205], ["O", 0.5398, 0.8796, 0.546], ["Y", 0.0299, 0.3709, 0.2822], ["Y", 0.1286, 0.3849, 0.5756], ["Y", 0.5704, 0.5685, 0.0384], ["Y", 0.6557, 0.7852, 0.6749], ["O", 0.016, 0.7852, 0.7781], ["O", 0.9546, 0.8233, 0.0412], ["O", 0.5441, 0.6376, 0.5908], ["O", 0.144, 0.7967, 0.2976], ["O", 0.6341, 0.1256, 0.3039], ["O", 0.6875, 0.974, 0.0807], ["O", 0.2131, 0.0052, 0.032], ["O", 0.3875, 0.5928, 0.0991], ["O", 0.6158, 0.6694, 0.2171], ["O", 0.6448, 0.4166, 0.9019], ["O", 0.6068, 0.45, 0.3975], ["Y", 0.6841, 0.2836, 0.4365], ["Y", 0.0225, 0.644, 0.1303], ["O", 0.8677, 0.2553, 0.3254], ["O", 0.3102, 0.0679, 0.5368], ["Y", 0.9203, 0.944, 0.7007], ["O", 0.478, 0.5789, 0.8559], ["O", 0.2447, 0.5393, 0.5628], ["O", 0.4005, 0.8871, 0.3188], ["O", 0.9012, 0.47, 0.1803], ["Y", 0.8806, 0.8042, 0.4137], ["Y", 0.2192, 0.9206, 0.4361], ["O", 0.0613, 0.9927, 0.5611], ["O", 0.7636, 0.2188, 0.0325], ["O", 0.9671, 0.5561, 0.9654], ["O", 0.5306, 0.8956, 0.801], ["O", 0.0542, 0.0303, 0.8221], ["O", 0.7765, 0.8595, 0.814], ["O", 0.7877, 0.8867, 0.5671], ["O", 0.1569, 0.0548, 0.3144], ["O", 0.9805, 0.1118, 0.1114], ["O", 0.7397, 0.6533, 0.0113], ["Y", 0.2801, 0.1948, 0.3735], ["Y", 0.7518, 0.7974, 0.1435], ["O", 0.3704, 0.6237, 0.3511], ["O", 0.3607, 0.3631, 0.3868], ["O", 0.8987, 0.3351, 0.8621], ["O", 0.8814, 0.7059, 0.2476], ["Y", 0.3837, 0.8967, 0.6644], ["O", 0.3849, 0.3449, 0.9986], ["Y", 0.3574, 0.4224, 0.8223], ["Y", 0.1655, 0.1165, 0.6891], ["Y", 0.8085, 0.4185, 0.0145], ["Y", 0.1526, 0.6801, 0.686], ["O", 0.7571, 0.6572, 0.4478], ["O", 0.7558, 0.3997, 0.6014], ["O", 0.2595, 0.7864, 0.5629], ["O", 0.0265, 0.5117, 0.6895], ["Y", 0.5501, 0.7388, 0.4004], ["O", 0.2709, 0.8174, 0.8129], ["O", 0.8076, 0.1386, 0.5338], ["Y", 0.8021, 0.1221, 0.1944], ["Y", 0.4481, 0.1919, 0.6788], ["O", 0.4428, 0.1128, 0.0833]]}, "structure_after_r2scan": {"lattice_angstrom": [[11.313, -0.372, 0.255], [-0.372, 11.556, -0.34], [0.255, -0.34, 11.443]], "sites_fractional": [["Y", 0.4485, 0.4865, 0.5001], ["Y", 0.6394, 0.4692, 0.7463], ["O", 0.8176, 0.0775, 0.8063], ["Y", 0.9514, 0.1615, 0.9345], ["Y", 0.9925, 0.1243, 0.4398], ["O", 0.1955, 0.3113, 0.1928], ["Y", 0.5181, 0.9954, 0.2087], ["Y", 0.671, 0.9718, 0.8977], ["O", 0.3454, 0.0563, 0.746], ["O", 0.1222, 0.2692, 0.4141], ["Y", 0.3021, 0.7607, 0.1861], ["O", 0.4239, 0.8665, 0.0681], ["Y", 0.0599, 0.4423, 0.8593], ["Y", 0.1695, 0.6311, 0.4133], ["O", 0.179, 0.7469, 0.044], ["O", 0.1287, 0.275, 0.9155], ["O", 0.6387, 0.43, 0.1445], ["Y", 0.3195, 0.4719, 0.2029], ["O", 0.261, 0.2993, 0.6916], ["O", 0.2354, 0.5563, 0.8384], ["Y", 0.8934, 0.5467, 0.5746], ["Y", 0.387, 0.9893, 0.9364], ["Y", 0.6826, 0.0044, 0.4685], ["O", 0.5406, 0.107, 0.9319], ["O", 0.0277, 0.4798, 0.4431], ["O", 0.4818, 0.3881, 0.6635], ["O", 0.8992, 0.9735, 0.3056], ["O", 0.0213, 0.2311, 0.6414], ["Y", 0.2355, 0.2077, 0.0443], ["O", 0.1457, 0.5495, 0.2268], ["Y", 0.3659, 0.7012, 0.916], ["O", 0.0288, 0.704, 0.5364], ["Y", 0.555, 0.2617, 0.0506], ["O", 0.5947, 0.1602, 0.559], ["Y", 0.8531, 0.7024, 0.8787], ["Y", 0.7304, 0.5457, 0.2977], ["Y", 0.1086, 0.869, 0.9199], ["Y", 0.8357, 0.2332, 0.6959], ["O", 0.7688, 0.6123, 0.7226], ["Y", 0.0553, 0.9585, 0.1801], ["O", 0.6333, 0.8878, 0.3126], ["O", 0.5562, 0.8836, 0.5546], ["Y", 0.0262, 0.3749, 0.2812], ["Y", 0.1383, 0.3834, 0.5691], ["Y", 0.5692, 0.5641, 0.0435], ["Y", 0.6835, 0.7508, 0.6231], ["O", 0.01, 0.7795, 0.7779], ["O", 0.9485, 0.8229, 0.0427], ["O", 0.5291, 0.6535, 0.5459], ["O", 0.1221, 0.8, 0.3073], ["O", 0.6431, 0.1279, 0.3117], ["O", 0.693, 0.9712, 0.0891], ["O", 0.208, 0.0128, 0.0231], ["O", 0.3845, 0.6104, 0.0812], ["O", 0.6083, 0.6628, 0.2356], ["O", 0.6453, 0.4008, 0.9148], ["O", 0.6263, 0.4347, 0.4175], ["Y", 0.7066, 0.2754, 0.444], ["Y", 0.0128, 0.6458, 0.1315], ["O", 0.8786, 0.249, 0.3307], ["O", 0.3117, 0.1115, 0.5011], ["Y", 0.9223, 0.9336, 0.7024], ["O", 0.4926, 0.5686, 0.8541], ["O", 0.2548, 0.5438, 0.5563], ["O", 0.384, 0.8932, 0.3185], ["O", 0.8949, 0.4728, 0.19], ["Y", 0.9223, 0.7962, 0.4162], ["Y", 0.2235, 0.9358, 0.4365], ["O", 0.0682, 0.9943, 0.5595], ["O", 0.7705, 0.2225, 0.0536], ["O", 0.9483, 0.5578, 0.9646], ["O", 0.5021, 0.8659, 0.8282], ["O", 0.0528, 0.0281, 0.8243], ["O", 0.7679, 0.8411, 0.7909], ["O", 0.8096, 0.8861, 0.5486], ["O", 0.1535, 0.0534, 0.3123], ["O", 0.9899, 0.1121, 0.1067], ["O", 0.7111, 0.688, 0.0098], ["Y", 0.2873, 0.2057, 0.3304], ["Y", 0.7441, 0.8055, 0.1654], ["O", 0.3531, 0.6368, 0.327], ["O", 0.3655, 0.3813, 0.3582], ["O", 0.8993, 0.3257, 0.8657], ["O", 0.8702, 0.7063, 0.2515], ["Y", 0.4006, 0.8834, 0.6705], ["O", 0.3862, 0.3457, 0.0038], ["Y", 0.3564, 0.4192, 0.8279], ["Y", 0.1613, 0.1236, 0.6953], ["Y", 0.8067, 0.4067, 0.0263], ["Y", 0.1594, 0.6794, 0.6848], ["O", 0.7869, 0.6543, 0.4721], ["O", 0.7721, 0.3823, 0.6158], ["O", 0.2713, 0.7964, 0.551], ["O", 0.036, 0.5087, 0.6928], ["Y", 0.5034, 0.7581, 0.3895], ["O", 0.2646, 0.8112, 0.8082], ["O", 0.822, 0.1342, 0.5302], ["Y", 0.8073, 0.1163, 0.1973], ["Y", 0.4285, 0.194, 0.6305], ["O", 0.4096, 0.1505, 0.1574]]}, "notes_on_the_results": {"known_limit": "Against 12 measured cases on GaN and SiC, ten of this method's conduction edges were within about 0.8 eV, as often high as low. MgO's was about 3 eV too low, and that of an oxide of Al and Ti 1.5 eV too high. So a change in the barrier for electrons between insulators was no better than predicting none. "}, "run_times": ["r²SCAN and HSE06 on the channel's crystal in our DFT code (8 atoms): 8 s on 16 vCPUs (Intel Xeon).", "melt, quench and vibrations of the glass with PET-MAD, 6 runs (100 atoms): 794 to 1,457 s each on 4 vCPUs (AMD EPYC, Intel Xeon).", "r²SCAN relaxation of the glass in our DFT code, 6 runs (100 atoms): 71 to 793 s each on 16 vCPUs (AMD EPYC, Intel Xeon).", "levels of the glass in our DFT code, once with HSE06 and twice with dielectric-dependent PBE0, 6 runs (100 atoms): 268 to 374 s each on 16 vCPUs (AMD EPYC, Intel Xeon).", "melt and quench of the insulator on the channel with PET-MAD, 10 runs (270 atoms): 804 to 2,612 s each on 16 vCPUs (AMD EPYC, Intel Xeon).", "r²SCAN relaxation of the stack in our DFT code, 10 runs (366 atoms): 204 to 384 s each on 16 vCPUs (AMD EPYC, Intel Xeon)."]}